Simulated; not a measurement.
{"material": "amorphous Hf₀.₇Nb₀.₃O₂.₁₅ on 4H-SiC", "family": "amorphous insulators on GaN and silicon carbide", "design": {"channel": "4H-SiC", "host": "Hf", "guest": "Nb", "share": 0.3, "nitrogen": 0}, "what": "one periodic stack of amorphous Hf₀.₇Nb₀.₃O₂.₁₅ and 4H-SiC(0001), with two interfaces", "formula": "Hf19Nb8C120H24O70Si120", "method": "Quenched from the melt with the learned potential PET-MAD, and partly relaxed in r²SCAN with the channel's inner planes held. The barriers use this stack's line-up, HSE06 edges for the channel, and dielectric-dependent PBE0 edges for the vibrating glass. The channel is two mirrored halves, whose backs are capped with hydrogen and face each other across a gap.", "check_against_measurements": {"summary": "Barriers for holes were compared with 18 photoemission values from three groups, mostly of simple oxides on GaN. A change of insulator within one group's values was 0.63 eV off, against 1.03 eV for predicting no change, but among the metal oxides alone it was hardly better than predicting no change. Barriers for electrons failed the same check (1.6 eV off, no better than no change), and oxynitrides, the interface's own dipole and the other properties are unchecked.", "properties": {"barrier for holes": {"bar": "missed, with an error in a change of 0.63 eV, where 0.5 was allowed and predicting no change gives 1.03", "least_change_taken_as_resolved": "0.65 eV"}}, "failed": {"barrier for electrons": "an error in a change of 1.63 eV, against a bar of 0.50 and 1.60 for predicting no change"}}, "known_limit": "Against 12 measured cases on GaN and SiC, ten of this method's conduction edges were within about 0.8 eV, as often high as low. MgO's was about 3 eV too low, and that of an oxide of Al and Ti 1.5 eV too high. So a change in the barrier for electrons between insulators was no better than predicting none.", "caveats": ["By our own rule, a cell is partly crystallised if its cations' strongest Bragg peak is over half a perfect crystal's. Glassy ones have 0.15 to 0.4 of it, and some lie between.", "The hybrid's gaps of these glasses can miss those of real films by about 2 eV either way. Silica's is 9.9 eV against a measured 8.9 (Afanas'ev and Stesmans, 2000), and MgO's barriers on GaN are 2.3 eV for holes and 0.1 for electrons, against a measured 1.2 and 2.8 (Supardan and colleagues, 2019)."], "against_photoemission": "This very pair wasn't compared. In the check's HfO₂ on 4H-SiC, the insulator's conduction edge over the channel's valence edge is 0.23 eV above one group's measured value, and the barrier for holes is 0.57 eV above one group's measured value. This design may miss by another amount.", "quench_ps": 13.8, "partly_crystallised": false, "strongest_bragg_peak_of_the_cations": 0.49, "barriers_ev": {"electrons": -0.087, "holes": 2.524}, "r2scan_gap_at_one_k_point_ev": 1.952, "largest_force_left_ev_angstrom": 0.11, "structure_from_learned_potential": {"lattice_angstrom": [[9.228, 5.328, 0.0], [-9.228, 5.328, 0.0], [0.0, 0.0, 43.417]], "sites_fractional": [["Si", 0.9948, 0.4969, 0.6325], ["Si", 0.169, 0.8324, 0.6286], ["Si", 0.0002, 0.9974, 0.63], ["Si", 0.1637, 0.3303, 0.634], ["Si", 0.3335, 0.668, 0.6323], ["Si", 0.3361, 0.1715, 0.6329], ["Si", 0.5017, 0.5015, 0.6323], ["Si", 0.6641, 0.8299, 0.6313], ["Si", 0.5016, 0.0021, 0.631], ["Si", 0.667, 0.3332, 0.6305], ["Si", 0.8335, 0.6658, 0.6302], ["Si", 0.8372, 0.1635, 0.6334], ["C", 0.1651, 0.6628, 0.6172], ["C", 0.3349, 0.0033, 0.6169], ["C", 0.1672, 0.1667, 0.6174], ["C", 0.332, 0.4992, 0.6187], ["C", 0.4989, 0.8335, 0.6167], ["C", 0.5009, 0.3349, 0.617], ["C", 0.6666, 0.6656, 0.6165], ["C", 0.8325, 0.9967, 0.617], ["C", 0.67, 0.1664, 0.6178], ["C", 0.8325, 0.4992, 0.6161], ["C", 0.0013, 0.8323, 0.6159], ["C", 0.9997, 0.3328, 0.618], ["Si", 0.1663, 0.6651, 0.5734], ["Si", 0.3338, 0.0013, 0.5733], ["Si", 0.167, 0.1671, 0.5738], ["Si", 0.3327, 0.4996, 0.5742], ["Si", 0.4997, 0.8333, 0.5734], ["Si", 0.5, 0.3338, 0.5735], ["Si", 0.6663, 0.6662, 0.5733], ["Si", 0.833, 0.9996, 0.5735], ["Si", 0.6678, 0.1666, 0.5738], ["Si", 0.8331, 0.4996, 0.5731], ["Si", 0.0, 0.8333, 0.5727], ["Si", 1.0, 0.3332, 0.5741], ["C", 0.1667, 0.5, 0.5588], ["C", 0.3333, 0.8333, 0.5588], ["C", 0.1667, 1.0, 0.5588], ["C", 0.3333, 0.3333, 0.5588], ["C", 0.5, 0.6667, 0.5588], ["C", 0.5, 0.1667, 0.5588], ["C", 0.6667, 0.5, 0.5588], ["C", 0.8333, 0.8333, 0.5588], ["C", 0.6667, 1.0, 0.5588], ["C", 0.8333, 0.3333, 0.5588], ["C", 0.0, 0.6667, 0.5588], ["C", 0.0, 0.1667, 0.5588], ["Si", 0.1667, 0.5, 0.5152], ["Si", 0.3333, 0.8333, 0.5152], ["Si", 0.1667, 1.0, 0.5152], ["Si", 0.3333, 0.3333, 0.5152], ["Si", 0.5, 0.6667, 0.5152], ["Si", 0.5, 0.1667, 0.5152], ["Si", 0.6667, 0.5, 0.5152], ["Si", 0.8333, 0.8333, 0.5152], ["Si", 0.6667, 1.0, 0.5152], ["Si", 0.8333, 0.3333, 0.5152], ["Si", 0.0, 0.6667, 0.5152], ["Si", 0.0, 0.1667, 0.5152], ["C", 0.1667, 0.6667, 0.5007], ["C", 0.3333, 0.0, 0.5007], ["C", 0.1667, 0.1667, 0.5007], ["C", 0.3333, 0.5, 0.5007], ["C", 0.5, 0.8333, 0.5007], ["C", 0.5, 0.3333, 0.5007], ["C", 0.6667, 0.6667, 0.5007], ["C", 0.8333, 0.0, 0.5007], ["C", 0.6667, 0.1667, 0.5007], ["C", 0.8333, 0.5, 0.5007], ["C", 0.0, 0.8333, 0.5007], ["C", 0.0, 0.3333, 0.5007], ["Si", 0.1667, 0.6667, 0.4572], ["Si", 0.3333, 0.0, 0.4572], ["Si", 0.1667, 0.1667, 0.4572], ["Si", 0.3333, 0.5, 0.4572], ["Si", 0.5, 0.8333, 0.4572], ["Si", 0.5, 0.3333, 0.4572], ["Si", 0.6667, 0.6667, 0.4572], ["Si", 0.8333, 0.0, 0.4572], ["Si", 0.6667, 0.1667, 0.4572], ["Si", 0.8333, 0.5, 0.4572], ["Si", 0.0, 0.8333, 0.4572], ["Si", 0.0, 0.3333, 0.4572], ["C", 1.0, 0.5, 0.4428], ["C", 0.1667, 0.8333, 0.4428], ["C", 0.0, 0.0, 0.4428], ["C", 0.1667, 0.3333, 0.4428], ["C", 0.3333, 0.6667, 0.4428], ["C", 0.3333, 0.1667, 0.4428], ["C", 0.5, 0.5, 0.4428], ["C", 0.6667, 0.8333, 0.4428], ["C", 0.5, 1.0, 0.4428], ["C", 0.6667, 0.3333, 0.4428], ["C", 0.8333, 0.6667, 0.4428], ["C", 0.8333, 0.1667, 0.4428], ["Si", 1.0, 0.5, 0.3992], ["Si", 0.1667, 0.8333, 0.3992], ["Si", 0.0, 0.0, 0.3992], ["Si", 0.1667, 0.3333, 0.3992], ["Si", 0.3333, 0.6667, 0.3992], ["Si", 0.3333, 0.1667, 0.3992], ["Si", 0.5, 0.5, 0.3992], ["Si", 0.6667, 0.8333, 0.3992], ["Si", 0.5, 1.0, 0.3992], ["Si", 0.6667, 0.3333, 0.3992], ["Si", 0.8333, 0.6667, 0.3992], ["Si", 0.8333, 0.1667, 0.3992], ["C", 0.1667, 0.6667, 0.3847], ["C", 0.3333, 0.0, 0.3847], ["C", 0.1667, 0.1667, 0.3847], ["C", 0.3333, 0.5, 0.3847], ["C", 0.5, 0.8333, 0.3847], ["C", 0.5, 0.3333, 0.3847], ["C", 0.6667, 0.6667, 0.3847], ["C", 0.8333, 0.0, 0.3847], ["C", 0.6667, 0.1667, 0.3847], ["C", 0.8333, 0.5, 0.3847], ["C", 0.0, 0.8333, 0.3847], ["C", 0.0, 0.3333, 0.3847], ["H", 0.1667, 0.6667, 0.36], ["H", 0.3333, 0.0, 0.36], ["H", 0.1667, 0.1667, 0.36], ["H", 0.3333, 0.5, 0.36], ["H", 0.5, 0.8333, 0.36], ["H", 0.5, 0.3333, 0.36], ["H", 0.6667, 0.6667, 0.36], ["H", 0.8333, 0.0, 0.36], ["H", 0.6667, 0.1667, 0.36], ["H", 0.8333, 0.5, 0.36], ["H", 0.0, 0.8333, 0.36], ["H", 0.0, 0.3333, 0.36], ["Si", 0.003, 0.5051, 0.0019], ["Si", 0.1651, 0.8327, 0.9997], ["Si", 0.9961, 0.9994, 0.9997], ["Si", 0.1627, 0.3363, 0.9992], ["Si", 0.3356, 0.6701, 0.0005], ["Si", 0.327, 0.1646, 0.0005], ["Si", 0.4951, 0.4965, 0.9983], ["Si", 0.6668, 0.8382, 0.9982], ["Si", 0.498, 0.0034, 0.0007], ["Si", 0.6626, 0.3337, 0.999], ["Si", 0.8308, 0.665, 0.9977], ["Si", 0.8318, 0.1672, 0.9995], ["C", 0.1698, 0.6698, 0.0154], ["C", 0.3301, 1.0, 0.0148], ["C", 0.1621, 0.1682, 0.0139], ["C", 0.3322, 0.5008, 0.0138], ["C", 0.501, 0.836, 0.0144], ["C", 0.4969, 0.3333, 0.0143], ["C", 0.6636, 0.6669, 0.0118], ["C", 0.8309, 0.0008, 0.0144], ["C", 0.6663, 0.1694, 0.014], ["C", 0.8312, 0.5003, 0.0137], ["C", 0.9968, 0.832, 0.0135], ["C", 0.9973, 0.334, 0.0147], ["Si", 0.1677, 0.6675, 0.0584], ["Si", 0.3326, 0.9998, 0.058], ["Si", 0.1657, 0.1671, 0.0576], ["Si", 0.3333, 0.4999, 0.0577], ["Si", 0.5004, 0.8337, 0.0579], ["Si", 0.4997, 0.3337, 0.0577], ["Si", 0.6662, 0.6668, 0.0568], ["Si", 0.8326, 1.0, 0.0578], ["Si", 0.6669, 0.1675, 0.0577], ["Si", 0.8326, 0.5001, 0.0576], ["Si", 0.9991, 0.8328, 0.0574], ["Si", 0.9995, 0.333, 0.058], ["C", 0.1667, 0.5, 0.0724], ["C", 0.3333, 0.8333, 0.0724], ["C", 0.1667, 1.0, 0.0724], ["C", 0.3333, 0.3333, 0.0724], ["C", 0.5, 0.6667, 0.0724], ["C", 0.5, 0.1667, 0.0724], ["C", 0.6667, 0.5, 0.0724], ["C", 0.8333, 0.8333, 0.0724], ["C", 0.6667, 1.0, 0.0724], ["C", 0.8333, 0.3333, 0.0724], ["C", 0.0, 0.6667, 0.0724], ["C", 0.0, 0.1667, 0.0724], ["Si", 0.1667, 0.5, 0.116], ["Si", 0.3333, 0.8333, 0.116], ["Si", 0.1667, 1.0, 0.116], ["Si", 0.3333, 0.3333, 0.116], ["Si", 0.5, 0.6667, 0.116], ["Si", 0.5, 0.1667, 0.116], ["Si", 0.6667, 0.5, 0.116], ["Si", 0.8333, 0.8333, 0.116], ["Si", 0.6667, 1.0, 0.116], ["Si", 0.8333, 0.3333, 0.116], ["Si", 0.0, 0.6667, 0.116], ["Si", 0.0, 0.1667, 0.116], ["C", 0.1667, 0.6667, 0.1305], ["C", 0.3333, 0.0, 0.1305], ["C", 0.1667, 0.1667, 0.1305], ["C", 0.3333, 0.5, 0.1305], ["C", 0.5, 0.8333, 0.1305], ["C", 0.5, 0.3333, 0.1305], ["C", 0.6667, 0.6667, 0.1305], ["C", 0.8333, 0.0, 0.1305], ["C", 0.6667, 0.1667, 0.1305], ["C", 0.8333, 0.5, 0.1305], ["C", 0.0, 0.8333, 0.1305], ["C", 0.0, 0.3333, 0.1305], ["Si", 0.1667, 0.6667, 0.174], ["Si", 0.3333, 0.0, 0.174], ["Si", 0.1667, 0.1667, 0.174], ["Si", 0.3333, 0.5, 0.174], ["Si", 0.5, 0.8333, 0.174], ["Si", 0.5, 0.3333, 0.174], ["Si", 0.6667, 0.6667, 0.174], ["Si", 0.8333, 0.0, 0.174], ["Si", 0.6667, 0.1667, 0.174], ["Si", 0.8333, 0.5, 0.174], ["Si", 0.0, 0.8333, 0.174], ["Si", 0.0, 0.3333, 0.174], ["C", 1.0, 0.5, 0.1884], ["C", 0.1667, 0.8333, 0.1884], ["C", 0.0, 0.0, 0.1884], ["C", 0.1667, 0.3333, 0.1884], ["C", 0.3333, 0.6667, 0.1884], ["C", 0.3333, 0.1667, 0.1884], ["C", 0.5, 0.5, 0.1884], ["C", 0.6667, 0.8333, 0.1884], ["C", 0.5, 1.0, 0.1884], ["C", 0.6667, 0.3333, 0.1884], ["C", 0.8333, 0.6667, 0.1884], ["C", 0.8333, 0.1667, 0.1884], ["Si", 1.0, 0.5, 0.232], ["Si", 0.1667, 0.8333, 0.232], ["Si", 0.0, 0.0, 0.232], ["Si", 0.1667, 0.3333, 0.232], ["Si", 0.3333, 0.6667, 0.232], ["Si", 0.3333, 0.1667, 0.232], ["Si", 0.5, 0.5, 0.232], ["Si", 0.6667, 0.8333, 0.232], ["Si", 0.5, 1.0, 0.232], ["Si", 0.6667, 0.3333, 0.232], ["Si", 0.8333, 0.6667, 0.232], ["Si", 0.8333, 0.1667, 0.232], ["C", 0.1667, 0.6667, 0.2465], ["C", 0.3333, 0.0, 0.2465], ["C", 0.1667, 0.1667, 0.2465], ["C", 0.3333, 0.5, 0.2465], ["C", 0.5, 0.8333, 0.2465], ["C", 0.5, 0.3333, 0.2465], ["C", 0.6667, 0.6667, 0.2465], ["C", 0.8333, 0.0, 0.2465], ["C", 0.6667, 0.1667, 0.2465], ["C", 0.8333, 0.5, 0.2465], ["C", 0.0, 0.8333, 0.2465], ["C", 0.0, 0.3333, 0.2465], ["H", 0.1667, 0.6667, 0.2711], ["H", 0.3333, 0.0, 0.2711], ["H", 0.1667, 0.1667, 0.2711], ["H", 0.3333, 0.5, 0.2711], ["H", 0.5, 0.8333, 0.2711], ["H", 0.5, 0.3333, 0.2711], ["H", 0.6667, 0.6667, 0.2711], ["H", 0.8333, 0.0, 0.2711], ["H", 0.6667, 0.1667, 0.2711], ["H", 0.8333, 0.5, 0.2711], ["H", 0.0, 0.8333, 0.2711], ["H", 0.0, 0.3333, 0.2711], ["O", 0.0344, 0.5477, 0.827], ["O", 0.9687, 0.1909, 0.9082], ["O", 0.4196, 0.2097, 0.7425], ["Nb", 0.6706, 0.5913, 0.8225], ["O", 0.6365, 0.4928, 0.7792], ["O", 0.1219, 0.8588, 0.8377], ["O", 0.6795, 0.9689, 0.791], ["Hf", 0.8717, 0.9806, 0.805], ["O", 0.3511, 0.1931, 0.6702], ["O", 0.1571, 0.5108, 0.914], ["O", 0.887, 0.4665, 0.9144], ["O", 0.4981, 0.0037, 0.9634], ["O", 0.414, 0.5125, 0.7227], ["Hf", 0.7835, 0.6468, 0.752], ["O", 0.7429, 0.2604, 0.8599], ["O", 0.0706, 0.0309, 0.7842], ["O", 0.2657, 0.9684, 0.7853], ["O", 0.34, 0.688, 0.6705], ["O", 0.557, 0.0958, 0.7678], ["O", 0.6651, 0.9556, 0.9033], ["O", 0.0723, 0.3104, 0.8553], ["O", 0.8409, 0.1711, 0.9613], ["O", 0.8558, 0.1516, 0.6703], ["O", 0.0084, 0.9504, 0.7271], ["Hf", 0.127, 0.6884, 0.9271], ["O", 0.6537, 0.4657, 0.7196], ["O", 0.8211, 0.6502, 0.9598], ["O", 0.3165, 0.8174, 0.91], ["O", 0.9698, 0.4901, 0.6702], ["O", 0.6701, 0.8571, 0.9599], ["O", 0.0019, 0.7353, 0.9], ["O", 0.5447, 0.6299, 0.8439], ["Hf", 0.4788, 0.9428, 0.8025], ["O", 0.4922, 0.0028, 0.6689], ["O", 0.5801, 0.389, 0.8304], ["O", 0.5039, 0.5086, 0.6702], ["O", 0.4618, 0.1084, 0.8252], ["Nb", 0.2302, 0.0814, 0.8192], ["O", 0.7884, 0.89, 0.8478], ["Nb", 0.1148, 0.7243, 0.8067], ["O", 0.0006, 0.985, 0.6685], ["O", 0.8077, 0.3243, 0.7292], ["O", 0.7651, 0.3193, 0.7957], ["O", 0.1602, 0.817, 0.9627], ["Hf", 0.0029, 0.1416, 0.6993], ["O", 0.0458, 0.0518, 0.8402], ["O", 0.2929, 0.3254, 0.9069], ["O", 0.3007, 0.1857, 0.8582], ["Hf", 0.9567, 0.8508, 0.8682], ["O", 0.174, 0.8283, 0.667], ["O", 0.0397, 0.0148, 0.8989], ["O", 0.1593, 0.3575, 0.9614], ["O", 0.7833, 0.7811, 0.9016], ["Hf", 0.9071, 0.3332, 0.8317], ["O", 0.3359, 0.2422, 0.7952], ["Nb", 0.2032, 0.0554, 0.7486], ["O", 0.9799, 0.9936, 0.9624], ["O", 0.1514, 0.3103, 0.6714], ["Hf", 0.0159, 0.8227, 0.6944], ["O", 0.4711, 0.8066, 0.7227], ["O", 0.7035, 0.744, 0.7264], ["O", 0.6453, 0.3317, 0.9612], ["O", 0.2997, 0.7512, 0.7963], ["O", 0.9292, 0.641, 0.7208], ["Hf", 0.329, 0.5035, 0.931], ["Hf", 0.5528, 0.2466, 0.8658], ["Nb", 0.1339, 0.2076, 0.8789], ["O", 0.3521, 0.6772, 0.9617], ["Hf", 0.7769, 0.1744, 0.7647], ["Hf", 0.474, 0.2782, 0.9339], ["Nb", 0.6005, 0.8038, 0.8707], ["Hf", 0.4203, 0.3386, 0.7059], ["O", 0.6717, 0.3365, 0.6684], ["O", 0.204, 0.2098, 0.7235], ["O", 0.9768, 0.6915, 0.7785], ["Nb", 0.8097, 0.4463, 0.6997], ["O", 0.9201, 0.1944, 0.801], ["O", 0.5144, 0.8756, 0.8458], ["O", 0.7747, 0.7604, 0.7921], ["O", 0.3209, 0.1602, 0.9633], ["O", 0.4738, 0.6773, 0.9041], ["Hf", 0.9667, 0.3509, 0.9335], ["Hf", 0.5421, 0.2703, 0.7858], ["O", 0.8251, 0.6458, 0.8483], ["O", 0.606, 0.4258, 0.8983], ["Hf", 0.792, 0.5888, 0.9165], ["O", 0.2241, 0.9149, 0.7221], ["O", 0.8907, 0.1258, 0.7365], ["Nb", 0.5356, 0.6885, 0.7034], ["O", 0.4725, 0.1406, 0.9044], ["O", 0.4756, 0.4776, 0.9596], ["Hf", 0.858, 0.9837, 0.928], ["O", 0.6469, 0.812, 0.6685], ["Hf", 0.3538, 0.8584, 0.6961], ["O", 0.0206, 0.518, 0.9646], ["O", 0.848, 0.6723, 0.6677], ["Hf", 0.491, 0.8654, 0.9332]]}, "structure_after_r2scan": {"lattice_angstrom": [[9.228, 5.328, 0.0], [-9.228, 5.328, 0.0], [0.0, 0.0, 43.417]], "sites_fractional": [["Si", 0.9957, 0.4964, 0.6321], ["Si", 0.1697, 0.8317, 0.6286], ["Si", 0.001, 0.9972, 0.6301], ["Si", 0.1648, 0.3304, 0.6336], ["Si", 0.3339, 0.6668, 0.6319], ["Si", 0.3372, 0.171, 0.6328], ["Si", 0.5025, 0.5011, 0.6322], ["Si", 0.6645, 0.8291, 0.6313], ["Si", 0.502, 0.0009, 0.6309], ["Si", 0.6673, 0.3328, 0.6307], ["Si", 0.8341, 0.6653, 0.6304], ["Si", 0.8377, 0.1634, 0.6331], ["C", 0.1657, 0.6625, 0.6171], ["C", 0.3355, 0.0025, 0.617], ["C", 0.1677, 0.1662, 0.6176], ["C", 0.3331, 0.4987, 0.6187], ["C", 0.4998, 0.833, 0.6167], ["C", 0.5017, 0.3347, 0.617], ["C", 0.6675, 0.6654, 0.6167], ["C", 0.833, 0.9962, 0.6172], ["C", 0.6703, 0.1661, 0.618], ["C", 0.8329, 0.4989, 0.6162], ["C", 0.0021, 0.8321, 0.6162], ["C", 0.0005, 0.3326, 0.6178], ["Si", 0.1663, 0.665, 0.5733], ["Si", 0.3338, 0.0011, 0.5733], ["Si", 0.167, 0.1668, 0.5737], ["Si", 0.3329, 0.4995, 0.5741], ["Si", 0.4999, 0.8332, 0.5733], ["Si", 0.5002, 0.3338, 0.5735], ["Si", 0.6666, 0.6661, 0.5733], ["Si", 0.833, 0.9993, 0.5735], ["Si", 0.6678, 0.1665, 0.5737], ["Si", 0.833, 0.4995, 0.5731], ["Si", 0.0002, 0.8332, 0.5727], ["Si", 0.0001, 0.3332, 0.574], ["C", 0.1667, 0.5, 0.5588], ["C", 0.3333, 0.8333, 0.5588], ["C", 0.1667, 1.0, 0.5588], ["C", 0.3333, 0.3333, 0.5588], ["C", 0.5, 0.6667, 0.5588], ["C", 0.5, 0.1667, 0.5588], ["C", 0.6667, 0.5, 0.5588], ["C", 0.8333, 0.8333, 0.5588], ["C", 0.6667, 1.0, 0.5588], ["C", 0.8333, 0.3333, 0.5588], ["C", 0.0, 0.6667, 0.5588], ["C", 0.0, 0.1667, 0.5588], ["Si", 0.1667, 0.5, 0.5152], ["Si", 0.3333, 0.8333, 0.5152], ["Si", 0.1667, 1.0, 0.5152], ["Si", 0.3333, 0.3333, 0.5152], ["Si", 0.5, 0.6667, 0.5152], ["Si", 0.5, 0.1667, 0.5152], ["Si", 0.6667, 0.5, 0.5152], ["Si", 0.8333, 0.8333, 0.5152], ["Si", 0.6667, 1.0, 0.5152], ["Si", 0.8333, 0.3333, 0.5152], ["Si", 0.0, 0.6667, 0.5152], ["Si", 0.0, 0.1667, 0.5152], ["C", 0.1667, 0.6667, 0.5007], ["C", 0.3333, 0.0, 0.5007], ["C", 0.1667, 0.1667, 0.5007], ["C", 0.3333, 0.5, 0.5007], ["C", 0.5, 0.8333, 0.5007], ["C", 0.5, 0.3333, 0.5007], ["C", 0.6667, 0.6667, 0.5007], ["C", 0.8333, 0.0, 0.5007], ["C", 0.6667, 0.1667, 0.5007], ["C", 0.8333, 0.5, 0.5007], ["C", 0.0, 0.8333, 0.5007], ["C", 0.0, 0.3333, 0.5007], ["Si", 0.1667, 0.6667, 0.4572], ["Si", 0.3333, 0.0, 0.4572], ["Si", 0.1667, 0.1667, 0.4572], ["Si", 0.3333, 0.5, 0.4572], ["Si", 0.5, 0.8333, 0.4572], ["Si", 0.5, 0.3333, 0.4572], ["Si", 0.6667, 0.6667, 0.4572], ["Si", 0.8333, 0.0, 0.4572], ["Si", 0.6667, 0.1667, 0.4572], ["Si", 0.8333, 0.5, 0.4572], ["Si", 0.0, 0.8333, 0.4572], ["Si", 0.0, 0.3333, 0.4572], ["C", 1.0, 0.5, 0.4428], ["C", 0.1667, 0.8333, 0.4428], ["C", 0.0, 0.0, 0.4428], ["C", 0.1667, 0.3333, 0.4428], ["C", 0.3333, 0.6667, 0.4428], ["C", 0.3333, 0.1667, 0.4428], ["C", 0.5, 0.5, 0.4428], ["C", 0.6667, 0.8333, 0.4428], ["C", 0.5, 1.0, 0.4428], ["C", 0.6667, 0.3333, 0.4428], ["C", 0.8333, 0.6667, 0.4428], ["C", 0.8333, 0.1667, 0.4428], ["Si", 1.0, 0.5, 0.3992], ["Si", 0.1667, 0.8333, 0.3992], ["Si", 0.0, 0.0, 0.3992], ["Si", 0.1667, 0.3333, 0.3992], ["Si", 0.3333, 0.6667, 0.3992], ["Si", 0.3333, 0.1667, 0.3992], ["Si", 0.5, 0.5, 0.3992], ["Si", 0.6667, 0.8333, 0.3992], ["Si", 0.5, 1.0, 0.3992], ["Si", 0.6667, 0.3333, 0.3992], ["Si", 0.8333, 0.6667, 0.3992], ["Si", 0.8333, 0.1667, 0.3992], ["C", 0.1667, 0.6667, 0.3847], ["C", 0.3333, 0.0, 0.3847], ["C", 0.1667, 0.1667, 0.3847], ["C", 0.3333, 0.5, 0.3847], ["C", 0.5, 0.8333, 0.3847], ["C", 0.5, 0.3333, 0.3847], ["C", 0.6667, 0.6667, 0.3847], ["C", 0.8333, 0.0, 0.3847], ["C", 0.6667, 0.1667, 0.3847], ["C", 0.8333, 0.5, 0.3847], ["C", 0.0, 0.8333, 0.3847], ["C", 0.0, 0.3333, 0.3847], ["H", 0.1667, 0.6667, 0.36], ["H", 0.3333, 0.0, 0.36], ["H", 0.1667, 0.1667, 0.36], ["H", 0.3333, 0.5, 0.36], ["H", 0.5, 0.8333, 0.36], ["H", 0.5, 0.3333, 0.36], ["H", 0.6667, 0.6667, 0.36], ["H", 0.8333, 0.0, 0.36], ["H", 0.6667, 0.1667, 0.36], ["H", 0.8333, 0.5, 0.36], ["H", 0.0, 0.8333, 0.36], ["H", 0.0, 0.3333, 0.36], ["Si", 0.0034, 0.5043, 0.0019], ["Si", 0.1655, 0.8321, 0.9999], ["Si", 0.9969, 0.9988, 1.0], ["Si", 0.1637, 0.3361, 0.9993], ["Si", 0.3363, 0.6698, 0.0005], ["Si", 0.328, 0.1639, 0.0005], ["Si", 0.496, 0.496, 0.9985], ["Si", 0.6676, 0.8379, 0.9984], ["Si", 0.4985, 0.0026, 0.0009], ["Si", 0.6634, 0.3332, 0.9994], ["Si", 0.8315, 0.6646, 0.998], ["Si", 0.8327, 0.1668, 0.9997], ["C", 0.1701, 0.6691, 0.0153], ["C", 0.3307, 0.9994, 0.0148], ["C", 0.1631, 0.1679, 0.0138], ["C", 0.333, 0.5007, 0.0138], ["C", 0.5014, 0.8357, 0.0143], ["C", 0.4975, 0.3327, 0.0144], ["C", 0.6644, 0.6666, 0.0118], ["C", 0.8319, 0.0007, 0.0145], ["C", 0.6669, 0.1687, 0.014], ["C", 0.832, 0.5001, 0.0137], ["C", 0.9976, 0.8317, 0.0136], ["C", 0.9981, 0.3337, 0.0147], ["Si", 0.1679, 0.6674, 0.0583], ["Si", 0.3326, 0.9996, 0.058], ["Si", 0.1658, 0.167, 0.0576], ["Si", 0.3333, 0.4999, 0.0577], ["Si", 0.5004, 0.8336, 0.0579], ["Si", 0.4996, 0.3334, 0.0578], ["Si", 0.6662, 0.6666, 0.0569], ["Si", 0.8327, 0.9999, 0.0578], ["Si", 0.667, 0.1673, 0.0577], ["Si", 0.8327, 0.4999, 0.0576], ["Si", 0.9993, 0.8327, 0.0574], ["Si", 0.9995, 0.3328, 0.058], ["C", 0.1667, 0.5, 0.0724], ["C", 0.3333, 0.8333, 0.0724], ["C", 0.1667, 1.0, 0.0724], ["C", 0.3333, 0.3333, 0.0724], ["C", 0.5, 0.6667, 0.0724], ["C", 0.5, 0.1667, 0.0724], ["C", 0.6667, 0.5, 0.0724], ["C", 0.8333, 0.8333, 0.0724], ["C", 0.6667, 1.0, 0.0724], ["C", 0.8333, 0.3333, 0.0724], ["C", 0.0, 0.6667, 0.0724], ["C", 0.0, 0.1667, 0.0724], ["Si", 0.1667, 0.5, 0.116], ["Si", 0.3333, 0.8333, 0.116], ["Si", 0.1667, 1.0, 0.116], ["Si", 0.3333, 0.3333, 0.116], ["Si", 0.5, 0.6667, 0.116], ["Si", 0.5, 0.1667, 0.116], ["Si", 0.6667, 0.5, 0.116], ["Si", 0.8333, 0.8333, 0.116], ["Si", 0.6667, 1.0, 0.116], ["Si", 0.8333, 0.3333, 0.116], ["Si", 0.0, 0.6667, 0.116], ["Si", 0.0, 0.1667, 0.116], ["C", 0.1667, 0.6667, 0.1305], ["C", 0.3333, 0.0, 0.1305], ["C", 0.1667, 0.1667, 0.1305], ["C", 0.3333, 0.5, 0.1305], ["C", 0.5, 0.8333, 0.1305], ["C", 0.5, 0.3333, 0.1305], ["C", 0.6667, 0.6667, 0.1305], ["C", 0.8333, 0.0, 0.1305], ["C", 0.6667, 0.1667, 0.1305], ["C", 0.8333, 0.5, 0.1305], ["C", 0.0, 0.8333, 0.1305], ["C", 0.0, 0.3333, 0.1305], ["Si", 0.1667, 0.6667, 0.174], ["Si", 0.3333, 0.0, 0.174], ["Si", 0.1667, 0.1667, 0.174], ["Si", 0.3333, 0.5, 0.174], ["Si", 0.5, 0.8333, 0.174], ["Si", 0.5, 0.3333, 0.174], ["Si", 0.6667, 0.6667, 0.174], ["Si", 0.8333, 0.0, 0.174], ["Si", 0.6667, 0.1667, 0.174], ["Si", 0.8333, 0.5, 0.174], ["Si", 0.0, 0.8333, 0.174], ["Si", 0.0, 0.3333, 0.174], ["C", 1.0, 0.5, 0.1884], ["C", 0.1667, 0.8333, 0.1884], ["C", 0.0, 0.0, 0.1884], ["C", 0.1667, 0.3333, 0.1884], ["C", 0.3333, 0.6667, 0.1884], ["C", 0.3333, 0.1667, 0.1884], ["C", 0.5, 0.5, 0.1884], ["C", 0.6667, 0.8333, 0.1884], ["C", 0.5, 1.0, 0.1884], ["C", 0.6667, 0.3333, 0.1884], ["C", 0.8333, 0.6667, 0.1884], ["C", 0.8333, 0.1667, 0.1884], ["Si", 1.0, 0.5, 0.232], ["Si", 0.1667, 0.8333, 0.232], ["Si", 0.0, 0.0, 0.232], ["Si", 0.1667, 0.3333, 0.232], ["Si", 0.3333, 0.6667, 0.232], ["Si", 0.3333, 0.1667, 0.232], ["Si", 0.5, 0.5, 0.232], ["Si", 0.6667, 0.8333, 0.232], ["Si", 0.5, 1.0, 0.232], ["Si", 0.6667, 0.3333, 0.232], ["Si", 0.8333, 0.6667, 0.232], ["Si", 0.8333, 0.1667, 0.232], ["C", 0.1667, 0.6667, 0.2465], ["C", 0.3333, 0.0, 0.2465], ["C", 0.1667, 0.1667, 0.2465], ["C", 0.3333, 0.5, 0.2465], ["C", 0.5, 0.8333, 0.2465], ["C", 0.5, 0.3333, 0.2465], ["C", 0.6667, 0.6667, 0.2465], ["C", 0.8333, 0.0, 0.2465], ["C", 0.6667, 0.1667, 0.2465], ["C", 0.8333, 0.5, 0.2465], ["C", 0.0, 0.8333, 0.2465], ["C", 0.0, 0.3333, 0.2465], ["H", 0.1667, 0.6667, 0.2711], ["H", 0.3333, 0.0, 0.2711], ["H", 0.1667, 0.1667, 0.2711], ["H", 0.3333, 0.5, 0.2711], ["H", 0.5, 0.8333, 0.2711], ["H", 0.5, 0.3333, 0.2711], ["H", 0.6667, 0.6667, 0.2711], ["H", 0.8333, 0.0, 0.2711], ["H", 0.6667, 0.1667, 0.2711], ["H", 0.8333, 0.5, 0.2711], ["H", 0.0, 0.8333, 0.2711], ["H", 0.0, 0.3333, 0.2711], ["O", 0.0444, 0.5475, 0.8265], ["O", 0.9745, 0.1902, 0.9085], ["O", 0.4219, 0.2105, 0.7438], ["Nb", 0.6775, 0.5922, 0.8226], ["O", 0.6464, 0.4935, 0.7798], ["O", 0.1286, 0.8573, 0.8379], ["O", 0.688, 0.9687, 0.7905], ["Hf", 0.8795, 0.9809, 0.8049], ["O", 0.3532, 0.1917, 0.6701], ["O", 0.16, 0.5108, 0.9144], ["O", 0.8901, 0.4676, 0.9147], ["O", 0.4993, 0.0032, 0.9635], ["O", 0.4138, 0.5066, 0.7225], ["Hf", 0.7907, 0.6472, 0.7518], ["O", 0.7519, 0.2623, 0.86], ["O", 0.0792, 0.0321, 0.7848], ["O", 0.2728, 0.969, 0.7855], ["O", 0.3389, 0.6832, 0.6702], ["O", 0.5659, 0.098, 0.7679], ["O", 0.6694, 0.9566, 0.9033], ["O", 0.0788, 0.309, 0.8559], ["O", 0.8434, 0.1709, 0.9613], ["O", 0.8572, 0.1532, 0.6702], ["O", 0.0078, 0.9377, 0.7291], ["Hf", 0.1292, 0.6876, 0.9276], ["O", 0.6587, 0.4636, 0.7202], ["O", 0.8236, 0.6508, 0.96], ["O", 0.3178, 0.817, 0.9102], ["O", 0.9723, 0.4894, 0.6699], ["O", 0.6714, 0.8577, 0.96], ["O", 0.0032, 0.7352, 0.9007], ["O", 0.5508, 0.6279, 0.8446], ["Hf", 0.4886, 0.9435, 0.8023], ["O", 0.4935, 0.9982, 0.669], ["O", 0.5887, 0.3891, 0.8307], ["O", 0.5064, 0.5083, 0.6703], ["O", 0.4714, 0.1074, 0.8254], ["Nb", 0.2381, 0.081, 0.8198], ["O", 0.7959, 0.8894, 0.8475], ["Nb", 0.124, 0.7247, 0.8067], ["O", 0.0023, 0.9858, 0.669], ["O", 0.8155, 0.3244, 0.7289], ["O", 0.7751, 0.3213, 0.7955], ["O", 0.1612, 0.8164, 0.9628], ["Hf", 0.0058, 0.1459, 0.6981], ["O", 0.0536, 0.0529, 0.8405], ["O", 0.2968, 0.3249, 0.907], ["O", 0.3064, 0.1796, 0.8593], ["Hf", 0.9632, 0.8494, 0.8684], ["O", 0.1747, 0.8269, 0.6671], ["O", 0.0417, 0.0127, 0.8991], ["O", 0.1612, 0.3573, 0.9614], ["O", 0.7838, 0.7799, 0.9013], ["Hf", 0.9148, 0.3342, 0.8315], ["O", 0.3451, 0.2448, 0.7974], ["Nb", 0.2058, 0.0497, 0.7484], ["O", 0.9811, 0.992, 0.9626], ["O", 0.1537, 0.3129, 0.6712], ["Hf", 0.0172, 0.8218, 0.6942], ["O", 0.4715, 0.8017, 0.7224], ["O", 0.7033, 0.7385, 0.7264], ["O", 0.6479, 0.3318, 0.9614], ["O", 0.3093, 0.7536, 0.7959], ["O", 0.9344, 0.6391, 0.7205], ["Hf", 0.3321, 0.5036, 0.9313], ["Hf", 0.5602, 0.2456, 0.8662], ["Nb", 0.1384, 0.2053, 0.8794], ["O", 0.354, 0.6773, 0.9616], ["Hf", 0.786, 0.1754, 0.7648], ["Hf", 0.4776, 0.2746, 0.9342], ["Nb", 0.6084, 0.8031, 0.8713], ["Hf", 0.425, 0.3362, 0.7058], ["O", 0.672, 0.3364, 0.6687], ["O", 0.2057, 0.1997, 0.7221], ["O", 0.9868, 0.6927, 0.7784], ["Nb", 0.8143, 0.4452, 0.6994], ["O", 0.9273, 0.1939, 0.8016], ["O", 0.5259, 0.8772, 0.8458], ["O", 0.7828, 0.7606, 0.7921], ["O", 0.3234, 0.1601, 0.9633], ["O", 0.4776, 0.678, 0.9043], ["Hf", 0.9693, 0.3499, 0.9335], ["Hf", 0.5499, 0.2713, 0.7863], ["O", 0.8311, 0.6444, 0.8485], ["O", 0.6084, 0.4227, 0.8985], ["Hf", 0.793, 0.5874, 0.917], ["O", 0.2296, 0.914, 0.7221], ["O", 0.9028, 0.1292, 0.7369], ["Nb", 0.5366, 0.6842, 0.7031], ["O", 0.484, 0.1393, 0.9049], ["O", 0.4771, 0.4767, 0.9598], ["Hf", 0.8603, 0.9832, 0.9286], ["O", 0.6475, 0.8105, 0.6687], ["Hf", 0.3546, 0.8526, 0.6954], ["O", 0.0223, 0.5159, 0.9646], ["O", 0.8494, 0.6714, 0.668], ["Hf", 0.4934, 0.8674, 0.9331]]}, "definitions": "The barrier for holes is the channel's valence edge less the insulator's, and that for electrons is the insulator's conduction edge less the channel's. By our own rule, the glass's valence edge passes over one filled level for every 20 anions, which in oxides usually puts it 0.2 to 0.7 eV under the highest, and with nitrogen can put it further. Its conduction edge passes over up to as many empty levels that are spread over fewer than ten atoms.", "run_times": ["r²SCAN and HSE06 on the channel's crystal (8 atoms): 8 s on 16 vCPUs (Intel Xeon).", "melt, quench and vibrations of the glass with PET-MAD, 6 runs (104 atoms): 2,087 to 2,902 s each on 4 vCPUs (AMD EPYC).", "r²SCAN relaxation of the glass in the DFT code, 6 runs (104 atoms): 132 to 905 s each on 16 vCPUs (AMD EPYC, Intel Xeon).", "levels of the glass in the DFT code, once with HSE06 and twice with dielectric-dependent PBE0, 6 runs (104 atoms): 396 to 592 s each on 16 vCPUs (AMD EPYC, Intel Xeon).", "melt and quench of the insulator on the channel with PET-MAD, 10 runs (265 atoms): 1,234 to 2,702 s each on 16 vCPUs (AMD EPYC, Intel Xeon).", "r²SCAN relaxation of the stack in the DFT code, 10 runs (361 atoms): 233 to 558 s each on 16 vCPUs (AMD EPYC, Intel Xeon)."]}